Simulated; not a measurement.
{"property": "hyperfine couplings of a paramagnetic defect, as ESR and ENDOR would see them", "host": "silicon", "formula": "Si", "defect": "Zn on a site of Si next to an interstitial Fe", "symbol": "Zn_Si–Fe_i", "charge": -1, "spin_S": "3/2", "method": "Every coupling is calculated by DFT, and not measured, in the plane-wave PAW program VASP 6.6.1 (a patched build), with the tensors as in Szász, Hornos, Marsman and Gali (Phys. Rev. B 88, 075202). Each is under its method's name: the screened hybrid HSE06; DD-PBE0, an unscreened hybrid with a share of 1/ε∞ = 0.089 of exact exchange (with ε∞ from HSE06 in our DFT code); the meta-GGA r²SCAN; or the GGA PBEsol. With less exact exchange a trapped carrier tends to spread further. The cell has 216 sites, on r²SCAN's lattice from our DFT code, with the Γ point alone, a cutoff of 400 eV and the PAW files Fe_pv, Si_GW and Zn_GW. The starting structure and the spin came from an earlier search over sites, shapes and spins, in r²SCAN and HSE06 in our DFT code. HSE06 relaxed it at that spin, aiming at forces under 0.05 eV/Å. Each method was then made self-consistent at that one structure and spin, from HSE06's orbitals. To show the one k-point's error, which is probably smaller in the hybrids, PBEsol was also run on a 2×2×2 Monkhorst–Pack mesh. The contact term includes VASP's perturbative term for the core's polarisation at Fe, which VASP finds with a GGA's potential in every method. It leaves out the frozen core's polarisation at Si and Zn. No zero-field splitting is given, since this method can't give one for spins on heavier atoms or on separate anions. The calculation is scalar-relativistic, with no spin–orbit coupling, and so has no g shift and no orbital term. It has no vibrations either. Nuclear spins, moments and abundances are from EasySpin's table, after Stone (IAEA INDC(NDS)-0658 and 0650). For Zn the quadrupole moment is from Stone's later table (INDC(NDS)-0833).", "lab_check": "For transition-metal guests' own nuclei, the method missed its check against 28 measured couplings: HSE06's median error in a coupling's size was 39%, with 8 within 30%. DD-PBE0's was 39%, r²SCAN's 51% and PBEsol's 48%. Even the 16 d³ and d⁵ ions of V to Fe, which have little orbital moment, were all too small in size in HSE06, by 30 to 57%. The 5 d⁷ and d⁸ ions of Co, Ni and Cu, whose orbital term is left out, were all too large, by 15 to 216%. For nuclei other than transition-metal guests' own, the method passed its check against 73 measured couplings of 45 centres: HSE06's median error in a coupling's size was 7%, with 65 within 30%. DD-PBE0's was 7%, r²SCAN's 10% and PBEsol's 19%. HSE06's median error in 16 measured quadrupole couplings' sizes was 8%, and 58 of 71 centres had the point group of their source's model. Signs weren't checked, and many of the measured values were read from abstracts or from others' tables. Another 8 measured centres have no finished calculation.", "known_error": "In tests in HSE06 on a few centres, the largest coupling of the atom with the most spin changed by up to 7% in a cell twice as large (5 centres, in SiC, AlN, Si₃N₄ and HfO₂), by up to 3% with a higher cutoff and finer grids (9 centres), and by under 1% when relaxed further (10). In the first two of those tests, weaker couplings changed by up to 11% and 6%. All of those were at the Γ point. For five more centres in smaller cells of InGaZnO₄, In₂O₃ and ZnO, three of them at a mean-value point, the higher cutoff and finer grids changed none by over 4%. In narrower gaps the spin reaches further, and the errors are larger: for Se⁺ in Si, in PBEsol, 512 sites on a mesh changed the nearest Si's coupling by about 20%, and a weaker one by over a factor of two. Each PAW file was tested on a few small radicals or free ions, against all-electron X2C in PySCF in the same functional, with the coupling's operator by our own code. Each isotope below has VASP's error in a for the worst test with s-like spin, and for the worst with pure p or d spin, whose a comes from polarisation alone, where there was such a test. Those errors are percentages of the all-electron HSE06 value, and a positive one lies on the side away from zero. With p or d spin, much of r²SCAN's and PBEsol's difference from HSE06 in a is this error in the core's treatment, so b and the atoms' spins compare the functionals more fairly. The field gradients weren't tested in that way. Quadrupole couplings of B, Zn, Ga, Ge and In may be somewhat off. Searching 61 defects again, with three times the random moves, found a lower state at 7 of their 183 stable charges (4%).", "definitions": "Couplings are for H = S·A·I, with the state's whole spin S, and include the sign of the isotope's magnetic moment. The isotropic part a is the contact term. The axial part b is half of the dipolar principal value of largest size, so an axial tensor has a + 2b along its axis and a − b across it. At g = 2, 28.0 MHz splits a line by 1 mT. Vzz is the electric field gradient's principal value of largest size, and η is |Vxx − Vyy|/|Vzz|. In the methods other than HSE06, b and Vzz are from the principal values whose axes lie nearest to HSE06's. An atom's spin is the net spin, in electrons, of all the space that is nearer to it than to any other atom, so a vacancy's is shared among its neighbours. The parts by angular momentum are those within its PAW sphere, which misses much of a diffuse orbital and can take in some of a neighbour's. Places are in Å from the defect's middle. They and the axes are in the Cartesian frame of the primitive cell below. A small v is a vacancy.", "notes": ["Spin lies in the d shell of Fe. Except in high-spin d⁵ and octahedral d³, the missing orbital term can change its couplings by up to a factor of three, or even their sign."], "structure_in_HSE06": {"in_words": "One Fe lies between the sites, with 1 Zn at 2.46 Å and 9 Si at 2.46 to 2.81 Å. One Zn lies on a 4-fold site of Si, with 4 Si at 2.29 to 2.42 Å and 1 Fe at 2.46 Å. Those two atoms are 2.46 Å apart.", "atoms_as_element_x_y_z_spin": ["Fe 0.71 -0.71 -0.71 2.82", "Zn -0.71 0.71 0.71 0.03", "Si -2.03 2.03 2.03 0.00", "Si 0.77 -0.77 1.94 0.02", "Si -1.94 -0.77 -0.77 0.02", "Si 0.77 1.94 -0.77 0.02", "Si 2.17 0.63 -2.17 0.03", "Si 2.17 -2.17 0.63 0.03", "Si -0.63 -2.17 -2.17 0.03", "Si 3.51 -0.76 -0.77 -0.02", "Si 0.76 -0.77 -3.51 -0.02", "Si 0.77 -3.51 -0.77 -0.02"]}, "spin_on_all_atoms_by_element": {"HSE06": {"Fe": 2.82, "Si": 0.15, "Zn": 0.03}, "DD-PBE0": {"Fe": 2.57, "Si": 0.37, "Zn": 0.06}, "r²SCAN": {"Fe": 2.64, "Si": 0.3, "Zn": 0.06}, "PBEsol": {"Fe": 2.24, "Si": 0.66, "Zn": 0.1}, "PBEsol on the mesh": {"Fe": 2.27, "Si": 0.65, "Zn": 0.08}}, "isotopes": {"⁵⁷Fe": {"I": "1/2", "γ/2π_MHz/T": 1.379, "natural_abundance_percent": 2.119, "tests_on_radicals": {"with pure d spin": {"all_electron_a_in_HSE06_MHz": -40.0, "VASP's_error_percent": {"HSE06": -3, "r²SCAN": 23, "PBEsol": 2}}}}, "⁶⁷Zn": {"I": "5/2", "γ/2π_MHz/T": 2.669, "Q_barn": 0.122, "natural_abundance_percent": 4.1, "tests_on_radicals": {"with s-like spin": {"all_electron_a_in_HSE06_MHz": 577, "VASP's_error_percent": {"HSE06": -2, "r²SCAN": -1, "PBEsol": 0}}, "VASP's_error_in_b_in_HSE06_percent": 3}}, "²⁹Si": {"I": "1/2", "γ/2π_MHz/T": -8.465, "natural_abundance_percent": 4.6832, "tests_on_radicals": {"with s-like spin": {"all_electron_a_in_HSE06_MHz": -416, "VASP's_error_percent": {"HSE06": 1, "r²SCAN": -5, "PBEsol": 2}}, "with pure p spin": {"all_electron_a_in_HSE06_MHz": -145, "VASP's_error_percent": {"HSE06": 3, "r²SCAN": -15, "PBEsol": 8}}, "VASP's_error_in_b_in_HSE06_percent": -1}}}, "about_the_shells": "No symmetry was imposed on the runs. The approximate point group has those of the crystal's operations that keep the nearby atoms within 0.07 Å (0.2 Å in a flexible network, if its bonds match), and the main spins and their couplings within 15%, in HSE06 or on a mesh if one was run. Spins and tensors are averaged over it, since the supercell and its k-point often have less symmetry than the defect. Where they split like nuclei by more than that, the group found is too low. A shell is the nuclei of one element that lie about as far from the defect's middle and whose principal values match within about 5% of the largest, by symmetry or by chance. Its values are their mean, and its place, neighbours and axis are those of one of them. Only the defect's own atoms, those with the most spin and the most strongly coupled are given, and none that lies nearly as close to the defect's image in the next cell. The values are for one frozen structure, whose spin can be gathered on fewer atoms than ESR finds. A real centre that hops or tunnels between like distortions shows their average, and one on another of the host's sites may differ.", "approximate_point_group": "C3v", "shells": [{"nucleus": "⁵⁷Fe", "count": 1, "role": "the defect's own and the one with the most spin in HSE06", "place_Å": "0.71 -0.71 -0.71", "neighbours": "1 Zn at 2.46 Å and 9 Si at 2.46 to 2.81 Å", "spin_on_each_atom": {"HSE06": 2.818, "DD-PBE0": 2.571, "r²SCAN": 2.642, "PBEsol": 2.243, "PBEsol on the mesh": 2.274}, "spin_in_its_sphere_in_HSE06": {"s": 0.018, "p": 0.018, "d": 2.744}, "isotropic_a_MHz": {"HSE06": -14.0, "DD-PBE0": -11.9, "r²SCAN": -8.68, "PBEsol": -9.89, "PBEsol on the mesh": -9.77}, "core's_part_of_a_in_HSE06_MHz": -30.4, "axial_b_MHz": {"HSE06": 3.49, "DD-PBE0": 3.5, "r²SCAN": 2.82, "PBEsol": 2.51, "PBEsol on the mesh": 3.46}, "principal_values_in_HSE06_MHz": [-17.5, -17.5, -7.04], "axis_of_b_in_HSE06": "0.58 -0.58 -0.58"}, {"nucleus": "⁶⁷Zn", "count": 1, "role": "the defect's own", "place_Å": "-0.71 0.71 0.71", "from_the_nearest_atom_with_the_most_spin_Å": 2.46, "neighbours": "4 Si at 2.29 to 2.42 Å and 1 Fe at 2.46 Å", "spin_on_each_atom": {"HSE06": 0.032, "DD-PBE0": 0.06, "r²SCAN": 0.058, "PBEsol": 0.099, "PBEsol on the mesh": 0.08}, "spin_in_its_sphere_in_HSE06": {"s": -0.002, "p": 0.012, "d": 0.002}, "isotropic_a_MHz": {"HSE06": -3.44, "DD-PBE0": -2.17, "r²SCAN": -1.26, "PBEsol": 0.51, "PBEsol on the mesh": -0.83}, "axial_b_MHz": {"HSE06": -0.43, "DD-PBE0": -0.61, "r²SCAN": -0.65, "PBEsol": -0.57, "PBEsol on the mesh": -0.56}, "principal_values_in_HSE06_MHz": [-4.3, -3.01, -3.01], "axis_of_b_in_HSE06": "0.58 -0.58 -0.58", "quadrupole_coupling_eQVzz/h_MHz": {"HSE06": -18.6, "DD-PBE0": -19.0, "r²SCAN": -18.8, "PBEsol": -18.5, "PBEsol on the mesh": -18.4}, "η_in_HSE06": 0.0}, {"nucleus": "²⁹Si", "count": 3, "place_Å": "0.77 -0.77 1.94", "from_the_nearest_atom_with_the_most_spin_Å": 2.65, "neighbours": "3 Si at 2.34 to 2.37 Å, 1 Zn at 2.42 Å and 1 Fe at 2.65 Å", "spin_on_each_atom": {"HSE06": 0.017, "DD-PBE0": 0.042, "r²SCAN": 0.04, "PBEsol": 0.066, "PBEsol on the mesh": 0.057}, "spin_in_its_sphere_in_HSE06": {"s": 0.004, "p": 0.005, "d": 0.001}, "isotropic_a_MHz": {"HSE06": -11.5, "DD-PBE0": -14.5, "r²SCAN": -15.4, "PBEsol": -15.2, "PBEsol on the mesh": -16.8}, "axial_b_MHz": {"HSE06": -1.3, "DD-PBE0": -2.16, "r²SCAN": -2.15, "PBEsol": -2.9, "PBEsol on the mesh": -2.43}, "principal_values_in_HSE06_MHz": [-14.1, -10.4, -9.95], "axis_of_b_in_HSE06": "0.69 -0.69 0.20"}, {"nucleus": "²⁹Si", "count": 3, "place_Å": "3.51 -0.76 -0.77", "from_the_nearest_atom_with_the_most_spin_Å": 2.8, "neighbours": "4 Si at 2.35 to 2.39 Å and 1 Fe at 2.80 Å", "spin_on_each_atom": {"HSE06": -0.023, "DD-PBE0": -0.018, "r²SCAN": -0.025, "PBEsol": -0.007, "PBEsol on the mesh": -0.008}, "spin_in_its_sphere_in_HSE06": {"s": 0.002, "p": -0.011, "d": 0.002}, "isotropic_a_MHz": {"HSE06": -6.5, "DD-PBE0": -7.44, "r²SCAN": -6.33, "PBEsol": -6.81, "PBEsol on the mesh": -7.79}, "axial_b_MHz": {"HSE06": 0.85, "DD-PBE0": 0.79, "r²SCAN": 0.94, "PBEsol": 0.56, "PBEsol on the mesh": 0.61}, "principal_values_in_HSE06_MHz": [-7.81, -6.89, -4.8], "axis_of_b_in_HSE06": "0.00 -0.71 0.71"}, {"nucleus": "²⁹Si", "count": 3, "place_Å": "-0.63 -2.17 -2.17", "from_the_nearest_atom_with_the_most_spin_Å": 2.46, "neighbours": "4 Si at 2.34 to 2.39 Å and 1 Fe at 2.46 Å", "spin_on_each_atom": {"HSE06": 0.026, "DD-PBE0": 0.037, "r²SCAN": 0.039, "PBEsol": 0.049, "PBEsol on the mesh": 0.046}, "spin_in_its_sphere_in_HSE06": {"s": 0.001, "p": 0.015, "d": -0.003}, "isotropic_a_MHz": {"DD-PBE0": -0.35, "r²SCAN": -5.05, "PBEsol": 2.11, "PBEsol on the mesh": 0.28}, "axial_b_MHz": {"HSE06": 1.0, "DD-PBE0": 1.32, "r²SCAN": 1.58, "PBEsol": 1.44, "PBEsol on the mesh": 1.36}, "principal_values_in_HSE06_MHz": [-4.24, -3.87, -1.04], "axis_of_b_in_HSE06": "0.50 0.61 0.61"}, {"nucleus": "²⁹Si", "count": 3, "place_Å": "4.85 -2.13 -2.13", "from_the_nearest_atom_with_the_most_spin_Å": 4.61, "neighbours": "4 Si at 2.35 to 2.36 Å", "spin_on_each_atom": {"HSE06": 0.005, "DD-PBE0": 0.005, "r²SCAN": 0.004, "PBEsol": 0.004, "PBEsol on the mesh": 0.005}, "spin_in_its_sphere_in_HSE06": {"s": 0.001, "p": 0.003}, "isotropic_a_MHz": {"HSE06": -2.8, "DD-PBE0": -1.99, "r²SCAN": -2.36, "PBEsol": -0.1, "PBEsol on the mesh": -1.98}, "axial_b_MHz": {"HSE06": -0.37, "DD-PBE0": -0.39, "r²SCAN": -0.39, "PBEsol": -0.42, "PBEsol on the mesh": -0.37}, "principal_values_in_HSE06_MHz": [-3.53, -2.49, -2.36], "axis_of_b_in_HSE06": "0.69 -0.51 -0.51"}, {"nucleus": "²⁹Si", "count": 6, "place_Å": "-0.57 -2.13 3.30", "from_the_nearest_atom_with_the_most_spin_Å": 4.44, "neighbours": "4 Si at 2.34 to 2.37 Å", "spin_on_each_atom": {"HSE06": 0.006, "DD-PBE0": 0.01, "r²SCAN": 0.009, "PBEsol": 0.013, "PBEsol on the mesh": 0.013}, "spin_in_its_sphere_in_HSE06": {"s": 0.001, "p": 0.001}, "isotropic_a_MHz": {"PBEsol": -2.6, "PBEsol on the mesh": -4.65}, "axial_b_MHz": {"HSE06": -0.3, "DD-PBE0": -0.44, "r²SCAN": -0.44, "PBEsol": -0.57, "PBEsol on the mesh": -0.45}, "principal_values_in_HSE06_MHz": [-3.52, -2.73, -2.48], "axis_of_b_in_HSE06": "-0.61 -0.45 0.65"}, {"nucleus": "²⁹Si", "count": 3, "place_Å": "-1.97 -3.53 -3.53", "from_the_nearest_atom_with_the_most_spin_Å": 4.8, "neighbours": "4 Si at 2.34 to 2.36 Å", "spin_on_each_atom": {"HSE06": 0.004, "DD-PBE0": 0.01, "r²SCAN": 0.011, "PBEsol": 0.018, "PBEsol on the mesh": 0.014}, "spin_in_its_sphere_in_HSE06": {"s": -0.001, "p": 0.002}, "isotropic_a_MHz": {"HSE06": 2.89, "DD-PBE0": 1.34, "r²SCAN": 1.58, "PBEsol": -1.15, "PBEsol on the mesh": -1.0}, "axial_b_MHz": {"HSE06": -0.39, "DD-PBE0": -0.7, "r²SCAN": -0.77, "PBEsol": -1.05, "PBEsol on the mesh": -0.78}, "principal_values_in_HSE06_MHz": [3.33, 3.22, 2.11], "axis_of_b_in_HSE06": "0.61 0.56 0.56"}], "agreement_between_methods": {"about": "Each is against HSE06. The overlap is 1 − Σ|s − s′|/Σ(|s| + |s′|) over all atoms, and is 1 where their spins are the same. The counts and the mean are over the shells above that have a principal value of 5 MHz or more in HSE06, and the mean is of the changes' sizes, in the principal value whose axis lies nearest to that of HSE06's largest.", "DD-PBE0": {"overlap_of_the_atoms'_spins": 0.92, "shells_with_the_same_sign_of_a": "3 of 3", "same_strongest_shell": false, "mean_change_in_the_largest_principal_value_percent": 20}, "r²SCAN": {"overlap_of_the_atoms'_spins": 0.93, "shells_with_the_same_sign_of_a": "3 of 3", "same_strongest_shell": false, "mean_change_in_the_largest_principal_value_percent": 25}, "PBEsol": {"overlap_of_the_atoms'_spins": 0.8, "shells_with_the_same_sign_of_a": "3 of 3", "same_strongest_shell": false, "mean_change_in_the_largest_principal_value_percent": 27}}, "host_crystal": {"space_group": "Fd-3m", "primitive_cell_Å": ["0.0000 2.7221 -2.7221", "-2.7221 -2.7221 0.0000", "0.0000 2.7221 2.7221"], "supercell_matrix": [[-3, -6, -3], [-3, 0, 3], [-3, 0, -3]], "nearest_image_Å": 16.3}, "run_times": ["a rough start in PBEsol or PBEsol+U, an HSE06 relaxation, and the couplings in HSE06 and then in the three other methods, and in PBEsol on a mesh, in VASP (217 atoms): 10,677 s on 32 vCPUs (AMD EPYC)."]}